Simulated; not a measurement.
{"formula": "BiSeBr", "space_group": "Pnma", "property": "shifts of the vibrations at Γ with pressure", "method": {"name": "harmonic modes at Γ, from force constants by displacements in r²SCAN+rVV10, in cells with 2% less and more volume, with the shape and atoms relaxed", "program": "The DFT code, with our own scripts for the modes and their slopes", "known_error": "In our tests on 14 insulators without moments, half of 62 measured slopes, all under 10 cm⁻¹ per GPa, were met within 0.4, and nine in ten within 1.1."}, "notes": ["A Grüneisen parameter is −d ln ν/d ln V, and a slope is that times the frequency over the bulk modulus, both at zero pressure and 0 K.", "Under 50 cm⁻¹ neither a Grüneisen parameter nor a slope counts as a value, since a small error in the forces can change them much.", "In our tests, two codes' Grüneisen parameters differed by up to 0.15 for lines above 170 cm⁻¹, and mostly by up to 0.4 for those from 90 to 150, and none under 90 was compared. For a line near 90 cm⁻¹ that pressure softens fast, they were −5.9 and −4.4.", "Polar modes are taken at their transverse frequencies.", "The vibrations are calculated without spin–orbit coupling, which can shift them with such heavy atoms.", "The remaining notes are on the crystal's structure and ground state.", "Without spin–orbit coupling, the gap in r²SCAN+rVV10 of a compound of Pb, Bi or Po can be far wider than the real one, as it is in PbTe and Bi₂Te₃.", "With spin–orbit coupling a gap in r²SCAN+rVV10 is usually too narrow, so it needn't be nearer the real one than the gap without."], "structure": {"cell": {"a": 8.295, "b": 4.114, "c": 10.473}, "sites": [["Bi", "4c", 0.1305, 0.25, 0.1336], ["Se", "4c", 0.3191, 0.25, 0.4513], ["Br", "4c", 0.0204, 0.25, 0.6863]], "relaxed_in": "r²SCAN+rVV10", "starting_structure": "a calculated one from the Materials Project"}, "values": {"highest_mode_slope_cm-1_per_GPa": 0.9, "highest_mode_gruneisen_parameter": 0.1, "least_gruneisen_parameter_of_modes_from_50_cm-1": -0.2, "modes": [{"frequency_cm-1": 23, "symmetry": "Au", "allowed_in": "neither Raman nor infrared", "gruneisen_parameter": null, "slope_cm-1_per_GPa": null, "kinetic_energy_and_motion": "Bi 77%, Se 17%"}, {"frequency_cm-1": 42, "symmetry": "B3u", "allowed_in": "infrared", "gruneisen_parameter": null, "slope_cm-1_per_GPa": null, "kinetic_energy_and_motion": "Bi 59%, Br 21%, Se 19%"}, {"frequency_cm-1": 43, "symmetry": "Ag", "allowed_in": "Raman", "gruneisen_parameter": null, "slope_cm-1_per_GPa": null, "kinetic_energy_and_motion": "Bi 73%"}, {"frequency_cm-1": 43, "symmetry": "B1g", "allowed_in": "Raman", "gruneisen_parameter": null, "slope_cm-1_per_GPa": null, "kinetic_energy_and_motion": "Bi 95%"}, {"frequency_cm-1": 45, "symmetry": "B1u", "allowed_in": "infrared", "gruneisen_parameter": null, "slope_cm-1_per_GPa": null, "kinetic_energy_and_motion": "Bi 71%, Se 20%"}, {"frequency_cm-1": 46, "symmetry": "B2g", "allowed_in": "Raman", "gruneisen_parameter": null, "slope_cm-1_per_GPa": null, "kinetic_energy_and_motion": "Bi 60%, Br 22%, Se 18%"}, {"frequency_cm-1": 47, "symmetry": "B3g", "allowed_in": "Raman", "gruneisen_parameter": null, "slope_cm-1_per_GPa": null, "kinetic_energy_and_motion": "Bi 92%"}, {"frequency_cm-1": 54, "symmetry": "B2u", "allowed_in": "infrared", "gruneisen_parameter": 2.5, "slope_cm-1_per_GPa": 6.4, "kinetic_energy_and_motion": "Br 64%, Bi 34%"}, {"frequency_cm-1": 68, "symmetry": "B2g", "allowed_in": "Raman", "gruneisen_parameter": 1.5, "slope_cm-1_per_GPa": 5.0, "kinetic_energy_and_motion": "Br 92%"}, {"frequency_cm-1": 69, "symmetry": "Ag", "allowed_in": "Raman", "gruneisen_parameter": 2.0, "slope_cm-1_per_GPa": 6.7, "kinetic_energy_and_motion": "Br 88%"}, {"frequency_cm-1": 69, "symmetry": "Au", "allowed_in": "neither Raman nor infrared", "gruneisen_parameter": 1.6, "slope_cm-1_per_GPa": 5.3, "kinetic_energy_and_motion": "Br 85%"}, {"frequency_cm-1": 76, "symmetry": "B1u", "allowed_in": "infrared", "gruneisen_parameter": 1.4, "slope_cm-1_per_GPa": 5.3, "kinetic_energy_and_motion": "Br 94%"}, {"frequency_cm-1": 77, "symmetry": "B3u", "allowed_in": "infrared", "gruneisen_parameter": 1.9, "slope_cm-1_per_GPa": 7.2, "kinetic_energy_and_motion": "Br 77%, Bi 19%"}, {"frequency_cm-1": 81, "symmetry": "Ag", "allowed_in": "Raman", "gruneisen_parameter": 0.4, "slope_cm-1_per_GPa": 1.5, "kinetic_energy_and_motion": "Bi 70%, Se 17%"}, {"frequency_cm-1": 81, "symmetry": "B1g", "allowed_in": "Raman", "gruneisen_parameter": 1.4, "slope_cm-1_per_GPa": 5.3, "kinetic_energy_and_motion": "Br 98%"}, {"frequency_cm-1": 85, "symmetry": "B3g", "allowed_in": "Raman", "gruneisen_parameter": 1.3, "slope_cm-1_per_GPa": 5.1, "kinetic_energy_and_motion": "Br 98%"}, {"frequency_cm-1": 91, "symmetry": "B2g", "allowed_in": "Raman", "gruneisen_parameter": 1.2, "slope_cm-1_per_GPa": 5.1, "kinetic_energy_and_motion": "Bi 76%, Se 16%"}, {"frequency_cm-1": 99, "symmetry": "B1u", "allowed_in": "infrared", "gruneisen_parameter": -0.2, "slope_cm-1_per_GPa": -0.8, "kinetic_energy_and_motion": "Br 63%, Bi 23%"}, {"frequency_cm-1": 112, "symmetry": "B3u", "allowed_in": "infrared", "gruneisen_parameter": 0.2, "slope_cm-1_per_GPa": 1.1, "kinetic_energy_and_motion": "Br 79%, Bi 17%"}, {"frequency_cm-1": 114, "symmetry": "Ag", "allowed_in": "Raman", "gruneisen_parameter": 0.4, "slope_cm-1_per_GPa": 2.1, "kinetic_energy_and_motion": "Br 83%"}, {"frequency_cm-1": 136, "symmetry": "B2g", "allowed_in": "Raman", "gruneisen_parameter": 0.3, "slope_cm-1_per_GPa": 2.1, "kinetic_energy_and_motion": "Br 74%, Bi 18%"}, {"frequency_cm-1": 140, "symmetry": "Au", "allowed_in": "neither Raman nor infrared", "gruneisen_parameter": 0.7, "slope_cm-1_per_GPa": 4.6, "kinetic_energy_and_motion": "Se 80%; stretches Bi–Se"}, {"frequency_cm-1": 143, "symmetry": "B2u", "allowed_in": "infrared", "gruneisen_parameter": 0.8, "slope_cm-1_per_GPa": 5.1, "kinetic_energy_and_motion": "Se 76%; stretches Bi–Se"}, {"frequency_cm-1": 148, "symmetry": "B1g", "allowed_in": "Raman", "gruneisen_parameter": 0.7, "slope_cm-1_per_GPa": 5.0, "kinetic_energy_and_motion": "Se 93%; stretches Bi–Se"}, {"frequency_cm-1": 149, "symmetry": "B3g", "allowed_in": "Raman", "gruneisen_parameter": 0.7, "slope_cm-1_per_GPa": 5.3, "kinetic_energy_and_motion": "Se 92%; stretches Bi–Se"}, {"frequency_cm-1": 167, "symmetry": "Ag", "allowed_in": "Raman", "gruneisen_parameter": 0.7, "slope_cm-1_per_GPa": 5.3, "kinetic_energy_and_motion": "Se 82%, Bi 16%; stretches Bi–Se"}, {"frequency_cm-1": 174, "symmetry": "B1u", "allowed_in": "infrared", "gruneisen_parameter": 0.41, "slope_cm-1_per_GPa": 3.5, "kinetic_energy_and_motion": "Se 77%, Bi 21%; stretches Bi–Se"}, {"frequency_cm-1": 175, "symmetry": "B2g", "allowed_in": "Raman", "gruneisen_parameter": 0.56, "slope_cm-1_per_GPa": 4.7, "kinetic_energy_and_motion": "Se 74%, Bi 24%; stretches Bi–Se"}, {"frequency_cm-1": 175, "symmetry": "B3u", "allowed_in": "infrared", "gruneisen_parameter": 0.27, "slope_cm-1_per_GPa": 2.3, "kinetic_energy_and_motion": "Se 74%, Bi 26%; stretches Bi–Se"}, {"frequency_cm-1": 188, "symmetry": "Ag", "allowed_in": "Raman", "gruneisen_parameter": 0.19, "slope_cm-1_per_GPa": 1.8, "kinetic_energy_and_motion": "Se 84%, Bi 15%; stretches Bi–Se"}, {"frequency_cm-1": 191, "symmetry": "B2g", "allowed_in": "Raman", "gruneisen_parameter": 0.26, "slope_cm-1_per_GPa": 2.4, "kinetic_energy_and_motion": "Se 82%, Bi 17%; stretches Bi–Se"}, {"frequency_cm-1": 191, "symmetry": "B3u", "allowed_in": "infrared", "gruneisen_parameter": 0.13, "slope_cm-1_per_GPa": 1.2, "kinetic_energy_and_motion": "Se 78%, Bi 22%; stretches Bi–Se"}, {"frequency_cm-1": 191, "symmetry": "B1u", "allowed_in": "infrared", "gruneisen_parameter": 0.1, "slope_cm-1_per_GPa": 0.9, "kinetic_energy_and_motion": "Se 67%, Bi 24%; stretches Bi–Se"}], "bulk_modulus_GPa": 21, "percent_change_of_axes_for_1_percent_of_volume": {"a": 0.13, "b": 0.13, "c": 0.74}}, "ground_state": {"method": "r²SCAN+rVV10", "program": "dft", "energy_above_hull_meV_per_atom": 0, "magnetic_order": "none"}, "notes_on_the_results": {"notes": ["A separate calculation of its harmonic spectrum, by frozen waves, found no imaginary mode at its own wavevectors."]}, "run_times": {"this_property": ["r²SCAN+rVV10 relaxation in a fixed cell, 8 runs (12 atoms, 120 k-points): from 10 s (1 step) to 37 s (6 steps) on 16 vCPUs (AMD EPYC), summing to 3.0 min.", "r²SCAN+rVV10 finite-difference Γ-point phonons with their ground state, 3 runs (12 atoms, 40 k-points): 40 to 94 s each on 16 vCPUs, summing to 3.0 min.", "Together these used 95 vCPU-minutes."]}}